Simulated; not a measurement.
{"formula": "Cs3Sb2Cl9", "space_group": "P-3m1", "property": "relaxed structure and ground state", "method": {"name": "LDA", "program": "dft", "in_general": "The crystal is relaxed with density functional theory in a plane-wave PAW code, using LDA, the local density approximation, with spin. DFT starts from a learned potential's guess (PET-MAD or PET-OMat) where that lies near the starting structure, and from the starting structure too where the guess goes far. A few collinear magnetic orders are tried wherever a moment survives, and the relaxation keeps the starting symmetry unless such an order lowers it. All this is at 0 K, for perfectly ordered crystals, without zero-point energy, spin–orbit coupling, a Hubbard U or long-range dispersion forces.", "caveats": ["Its PAW files were made for PBE, and in tests two programs' LDA formation energies typically differed by 0.01 eV per atom, and by 0.02 in oxides."]}, "structure": {"cell": {"a": 7.285, "c": 9.032}, "sites": [["Cs", "1a", 0, 0, 0], ["Cs", "2d", "1/3", "2/3", 0.3348], ["Sb", "2d", "1/3", "2/3", 0.8078], ["Cl", "3e", 0.5, 0, 0], ["Cl", "6i", 0.1669, 0.8331, 0.6581]], "relaxed_in": "LDA", "starting_structure": "a measured one from the Crystallography Open Database", "before_relaxation": {"space_group": "P321", "cell": {"a": 7.633, "c": 9.345}, "sites": [["Cs", "1a", 0, 0, 0], ["Cs", "2d", "1/3", "2/3", 0.3241], ["Sb", "2d", "1/3", "2/3", 0.8139], ["Cl", "3e", 0.4706, 0, 0], ["Cl", "6g", 0.1517, 0.7947, 0.6781]]}}, "values": {"volume_Å3_per_atom": 29.65, "density_g_per_cm3": 3.85, "formation_energy_eV_per_atom": -1.623, "band_gap_eV": 2.02, "least_direct_gap_eV": 2.04, "magnetic_order": "none"}, "measured": ["The calculation began from the structure of COD 8104220 (Zeitschrift für Kristallographie 134, 142, 1971)."], "notes_on_the_results": {"notes": ["Relaxed Cs₃Sb₂Cl₉: space group P-3m1, 14 atoms in the primitive cell, 29.65 Å³ per atom, 3.85 g/cm³", "The crystal began in space group P321 with 14 atoms in the primitive cell, and ended within 0.03 Å of this higher symmetry.", "Neighbours: Cs1 has 12 Cl (6 at 3.64 and 6 at 3.74 Å) [CsCl₁₂ cuboctahedron]. Cs2 has 12 Cl (3 at 3.60, 6 at 3.64 and 3 at 3.68 Å) [CsCl₁₂ cuboctahedron]. Sb has 6 Cl (3 at 2.50 and 3 at 2.73 Å) [SbCl₆ octahedron, angles 84 to 93°]. Cl1 has 2 Sb at 2.73 Å (180° apart) and 4 Cs (2 at 3.64 and 2 at 3.68 Å). Cl2 has 1 Sb at 2.50 Å and 4 Cs (1 at 3.60, 2 at 3.64 and 1 at 3.74 Å).", "DFT ends in this structure both from the starting structure and from a learned potential's guess.", "Formation energy: −1.623 eV per atom, from bcc Cs (space group Im-3m), rhombohedral Sb (space group R-3m) and Cl₂ molecules.", "Magnetism: no moments survive from a start with parallel spins.", "Band gap (LDA): 2.02 eV, indirect, from Γ to a point near k = (0, 0.17, 0.42). The least direct gap is 2.04 eV, at Γ. Here k is in the reciprocal axes of the conventional cell."]}, "run_times": {"this_calculation": ["LDA single point, 2 runs (14 atoms, 18 k-points, spin-polarised): 14 to 19 s each on 4 vCPUs.", "LDA relaxation, 2 runs (14 atoms, 18 k-points): 11 s (6 steps) and 14 s (9 steps) on 4 vCPUs (AMD EPYC).", "LDA relaxation (14 atoms, 100 k-points, 2 steps): 26 s on 16 vCPUs (Intel Xeon).", "LDA single point with band energies, 2 runs (14 atoms, 36 k-points): 9 s (bands at 14 k-points) and 10 s (bands at 24 k-points) on 4 vCPUs (AMD EPYC).", "Together these used 12 vCPU-minutes."]}}